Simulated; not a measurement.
{"formula": "CaMnSn", "space_group": "P4/nmm", "property": "lattice thermal conductivity", "of": {"temperature_K": 600}, "method": {"name": "the phonons' Boltzmann equation with three-phonon, four-phonon and isotope scattering but none by spins, and wave-like tunnelling between branches, on forces from r²SCAN", "program": "The DFT code, phono3py 4.13 and FourPhonon 1.3, with our own scripts for the force constants", "known_error": "In our test of r²SCAN near 300 K on 44 crystals that are bonded in three dimensions, it lay typically 13% above single crystals' measured values and 50% above polycrystals', and one in ten was off by a factor of 2. None of those was a metal or a magnet, or held hydrogen."}, "notes": ["The conductivity is a mean over directions, for the perfect lattice as it is at 0 K, whether or not that survives to this temperature.", "The force constants were fitted to the forces in 54 randomly displaced supercells, without the long-range forces of Born charges, for which the crystal's gap in r²SCAN is too narrow.", "The forces are those of the antiferromagnetic state that was calculated, at 0 K. Heat that the spins carry is left out, and so is their scattering of phonons. That scattering would lower the lattice's part, above all where the spins are disordered. In our test at 300 K, MnF₂, MnO and MnTe, and NiO and Fe₂O₃ with a U, came out at 0.7 to 1.4 times their measured conductivities, but Cr₂O₃ at 3.4 times.", "The strongest bonds set the cubic forces' share, which says little of a loosely held atom.", "The carriers' medians are weighted by the heat that each mode carries, and that of the free path needn't be the product of the other two. These medians follow whichever modes still carry the heat, so more scattering can raise them.", "Branches are counted from the lowest at each wavevector.", "The phonons' mesh has 2,025 wavevectors, and a listed mode's share of the heat is that of all its equivalent wavevectors together. The modes nearest Γ also stand for the longer waves that the mesh misses, so their shares, and those of the lowest frequencies, depend on the mesh.", "Tunnelling between branches is in the conductivity, and is left out of the shares of the heat and of the medians.", "The grains' walls are taken to scatter every phonon. The values by axis within one grain have the bulk crystal's tunnelling.", "The heat capacity and the diffusivity too are the vibrations' alone.", "Wavevectors q are in the reciprocal axes of the conventional cell.", "The values leave out spin–orbit coupling.", "The remaining notes are on the crystal's structure and ground state.", "r²SCAN can choose the wrong magnetic order, or give one to a crystal that really has none."], "caution": "The crystal's structure or ground state is in some doubt; see the notes after the results.", "structure": {"origin_choice": 2, "cell": {"a": 4.507, "c": 7.428}, "sites": [["Ca", "2c", 0.25, 0.25, 0.3267], ["Mn", "2a", 0.75, 0.25, 0], ["Sn", "2c", 0.25, 0.25, 0.7737]], "relaxed_in": "r²SCAN", "starting_structure": "a measured one from the Crystallography Open Database"}, "values": {"conductivity_W_per_m_K": 2.1, "conductivity_by_axis_W_per_m_K": {"a": 2.4, "b": 2.4, "c": 1.6}, "isotopically_pure_conductivity_W_per_m_K": 2.2, "conductivity_in_100_nm_grains_W_per_m_K": 1.6, "conductivity_by_axis_within_one_100_nm_grain_W_per_m_K": {"a": 1.9, "b": 1.9, "c": 1.2}, "frequency_below_which_heat_is_carried_in_100_nm_grains_cm-1": {"50%": 60, "90%": 153}, "percent_of_heat_by_the_lowest_three_branches_in_100_nm_grains": 72, "lattice_thermal_diffusivity_mm2_per_s": 1.3, "isochoric_heat_capacity_MJ_per_m3_K": 1.63, "heat_carriers": {"median_free_path_nm": 18, "median_speed_km_per_s": 2.3, "median_lifetime_ps": 7.4, "percent_of_heat_capacity_that_carries_half_the_heat": 1.3}, "frequency_below_which_heat_is_carried_cm-1": {"50%": 51, "90%": 138}, "percent_of_heat_by_frequency_cm-1": {"0 to 20": 11, "20 to 40": 27, "40 to 60": 23, "60 to 80": 15, "80 to 100": 7, "100 to 120": 5, "120 to 140": 2, "140 to 160": 4, "160 to 180": 4, "over 180": 2}, "percent_of_heat_by_branch": {"1": 24, "2": 25, "3": 29, "4": 2, "5": 5, "6": 3, "7 to 18": 12}, "modes_that_carry_the_most_heat": [{"branch": 3, "at": "q = (1/15, 0, 0)", "equivalent_wavevectors": 4, "frequency_cm-1": 23, "speed_km_per_s": 4.5, "lifetime_ps": 41, "percent_of_heat": 4.1}, {"branch": 3, "at": "q = (1/15, 0, 1/9)", "equivalent_wavevectors": 8, "frequency_cm-1": 31, "speed_km_per_s": 4.2, "lifetime_ps": 25, "percent_of_heat": 3.8}, {"branch": 1, "at": "q = (1/15, 0, 0)", "equivalent_wavevectors": 4, "frequency_cm-1": 13, "speed_km_per_s": 2.6, "lifetime_ps": 89, "percent_of_heat": 3.0}, {"branch": 3, "at": "q = (0, 0, 1/9)", "equivalent_wavevectors": 2, "frequency_cm-1": 20, "speed_km_per_s": 4.0, "lifetime_ps": 51, "percent_of_heat": 2.0}, {"branch": 1, "at": "q = (1/15, 0, 1/9)", "equivalent_wavevectors": 8, "frequency_cm-1": 17, "speed_km_per_s": 2.4, "lifetime_ps": 38, "percent_of_heat": 1.8}, {"branch": 2, "at": "q = (1/15, 1/15, 1/9)", "equivalent_wavevectors": 8, "frequency_cm-1": 25, "speed_km_per_s": 2.8, "lifetime_ps": 27, "percent_of_heat": 1.6}, {"branch": 3, "at": "q = (1/15, 1/15, 1/9)", "equivalent_wavevectors": 8, "frequency_cm-1": 37, "speed_km_per_s": 4.0, "lifetime_ps": 13, "percent_of_heat": 1.5}, {"branch": 2, "at": "q = (0, 0, 1/9)", "equivalent_wavevectors": 2, "frequency_cm-1": 13, "speed_km_per_s": 2.5, "lifetime_ps": 89, "percent_of_heat": 1.4}], "heat_capacity_weighted_anharmonic_linewidth_percent_of_frequency": 2.2, "cubic_forces_at_classical_thermal_displacements_percent_of_harmonic": 27, "four_phonon_percent_of_heat_carrying_phonons_scattering": 12, "tunnelling_percent_of_conductivity": 5}, "ground_state": {"method": "r²SCAN", "program": "dft", "energy_above_hull_meV_per_atom": 0, "magnetic_order": "antiferromagnetic"}, "notes_on_the_results": {"notes": ["The conductivity would be 16% higher without four-phonon scattering, and 1% lower in the relaxation-time approximation.", "Our own correction for the longest sound waves, which phono3py's mesh samples poorly, gives 10% of the conductivity.", "Tunnelling isn't calculated again for the mean values without four-phonon scattering, with one isotope of each element and in grains, but is held at 0.11 W/(m K).", "By the fitted force constants, the lowest optical mode at Γ is 78 cm⁻¹, moving the atoms mostly perpendicular to c, with 73% of its kinetic energy on Sn and 20% on Mn; and the lowest mode of the waves that double the cell, at Z, is 41 cm⁻¹, moving the atoms mostly perpendicular to c, with 59% of its kinetic energy on Sn, 28% on Mn and 13% on Ca.", "A separate calculation of its harmonic spectrum, by frozen waves, found no imaginary mode at its own wavevectors.", "The remaining notes are on the crystal's structure and ground state.", "Calculated moments can open a gap as narrow as this crystal's in one that is really a metal, as r²SCAN's do in TaSe₂, though a real gap may also be wider."]}, "run_times": {"this_property": ["Drawing of randomly displaced supercells: 1 s on 4 vCPUs (AMD EPYC).", "r²SCAN single point, 58 runs (spin-polarised): from 54 s (36 atoms, 24 k-points) to 4.0 min (60 atoms, 48 k-points) on 16 vCPUs (AMD EPYC), summing to 1.7 h.", "phono3py and FourPhonon, phonon Boltzmann transport with three-phonon scattering and randomly sampled four-phonon processes, after a fit of force constants to given forces (6 atoms, 2,025 three-phonon q-points): 3.4 min on 16 vCPUs (AMD EPYC).", "Together these used 29 vCPU-hours."]}}